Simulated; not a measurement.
{"series": "Cl on Se in 2H-MoSe₂", "what_changes": "the dopant's concentration, and with it the shape of its ordered array", "about": "These values are gathered from the members' own records, and the series may have further members that aren't given here. A pair of members is compared in the methods that have both. The methods disagree on it if two put it in opposite orders, each by more than any stated margin, and it's otherwise too close to tell if one is within that margin. Signs are counted likewise. A percentage is null where the mean size is within the margin. Agreement between methods doesn't show that they're right.", "quantities": [{"quantity": "free electrons for each dopant, with holes negative", "methods_and_checks": ["Plane-wave PAW calculations in VASP 6.6.1 (our patched build) of ordered supercells with the undoped lattice, on r²SCAN's structures (with rVV10 in a layered host), with no spin–orbit coupling. Our own script unfolds their bands onto the host's."], "members": [{"member": "1% of the Se sites (3.2×10²⁰ cm⁻³)", "note": "Another site or form lies close, and the other methods might prefer it. In TASK and LAK it has a moment. In TASK and LAK its carriers are neither clearly free nor clearly bound. In TASK a band edge isn't well defined."}, {"member": "1.56% of the Se sites (5.0×10²⁰ cm⁻³)", "note": "Another site or form lies close, and the other methods might prefer it. In TASK and LAK it has a moment. In TASK and LAK its carriers are neither clearly free nor clearly bound. In r²SCAN, TASK and LAK a band edge isn't well defined."}, {"member": "2.08% of the Se sites (6.7×10²⁰ cm⁻³)", "note": "Another site or form lies close, and the other methods might prefer it. In r²SCAN, TASK and LAK it has a moment. In TASK and LAK its carriers are neither clearly free nor clearly bound. In HSE06, r²SCAN, TASK and LAK a band edge isn't well defined.", "HSE06": 1.0}, {"member": "6.25% of the Se sites (2.0×10²¹ cm⁻³)", "note": "Another site or form lies close, and the other methods might prefer it. In HSE06, r²SCAN, TASK and LAK it has a moment. In HSE06, TASK and LAK its carriers are neither clearly free nor clearly bound. In HSE06, TASK and LAK a band edge isn't well defined."}]}, {"quantity": "the change in the gap between the host's band edges, at the undoped lattice, in eV", "methods_and_checks": ["Plane-wave PAW calculations in VASP 6.6.1 (our patched build) of ordered supercells with the undoped lattice, on r²SCAN's structures (with rVV10 in a layered host), with no spin–orbit coupling. Our own script unfolds their bands onto the host's. None of these functionals has the carriers' dynamical screening, which narrows a real doped crystal's gap, and only the hybrid has part of their exchange. The gap's narrowing by carriers missed our check: for Si in β-Ga₂O₃ and Zn in GaAs, HSE06 gave only about 12% of that inferred from measurements, and the meta-GGAs about 5%. For 11 isovalent dopants in tetrahedral hosts and In₂O₃, HSE06's change of gap, with the lattice free, always had the measured sign, and a median error of 0.02 eV, or 18% (15 to 34% in the meta-GGAs). It missed our check on the differences between one host's dopants. The array's shape matters. For 147 dopants in two shapes of cell, scaled to one concentration, r²SCAN's change of gap differed by a median of 0.012 eV (28% of it), and for one in ten by over 0.04 eV, or more than its own size. The edges are the host's own, at Γ and at 0.54 of the way from Γ to K, and each is the mean of any states that the dopant splits, at one k-point of the cell. Its own states, a split-off one or another valley may lie further into the gap."], "members": [{"member": "1% of the Se sites (3.2×10²⁰ cm⁻³)", "note": "Another site or form lies close, and the other methods might prefer it. In TASK and LAK it has a moment. In TASK and LAK its carriers are neither clearly free nor clearly bound. In TASK a band edge isn't well defined.", "r²SCAN": -0.024, "LAK": -0.016}, {"member": "1.56% of the Se sites (5.0×10²⁰ cm⁻³)", "note": "Another site or form lies close, and the other methods might prefer it. In TASK and LAK it has a moment. In TASK and LAK its carriers are neither clearly free nor clearly bound. In r²SCAN, TASK and LAK a band edge isn't well defined."}, {"member": "2.08% of the Se sites (6.7×10²⁰ cm⁻³)", "note": "Another site or form lies close, and the other methods might prefer it. In r²SCAN, TASK and LAK it has a moment. In TASK and LAK its carriers are neither clearly free nor clearly bound. In HSE06, r²SCAN, TASK and LAK a band edge isn't well defined."}, {"member": "6.25% of the Se sites (2.0×10²¹ cm⁻³)", "note": "Another site or form lies close, and the other methods might prefer it. In HSE06, r²SCAN, TASK and LAK it has a moment. In HSE06, TASK and LAK its carriers are neither clearly free nor clearly bound. In HSE06, TASK and LAK a band edge isn't well defined.", "r²SCAN": -0.008}]}, {"quantity": "the lattice's mean linear strain over the dopants' density, in Å³", "methods_and_checks": ["r²SCAN+rVV10 in VASP 6.6.1 (our patched build): the stress of an ordered supercell, relaxed at the undoped lattice, over the host's stiffness. Against measured lattices, for 17 dopants in Si, Ge, diamond, GaAs, GaSb and two oxides, the median error in the strain over the dopants' density was 0.25 Å³, or 9%, with every sign right, which passed our check. In those oxides, Nb's in SrTiO₃ was 1% too large, and Sn's in In₂O₃ 37% too small. It has no layered host. "], "members": [{"member": "1.56% of the Se sites (5.0×10²⁰ cm⁻³)", "note": "Another site or form lies close, and the other methods might prefer it. In TASK and LAK it has a moment. In TASK and LAK its carriers are neither clearly free nor clearly bound. In r²SCAN, TASK and LAK a band edge isn't well defined.", "r²SCAN+rVV10": -1.72}, {"member": "2.08% of the Se sites (6.7×10²⁰ cm⁻³)", "note": "Another site or form lies close, and the other methods might prefer it. In r²SCAN, TASK and LAK it has a moment. In TASK and LAK its carriers are neither clearly free nor clearly bound. In HSE06, r²SCAN, TASK and LAK a band edge isn't well defined.", "r²SCAN+rVV10": -1.59}, {"member": "6.25% of the Se sites (2.0×10²¹ cm⁻³)", "note": "Another site or form lies close, and the other methods might prefer it. In HSE06, r²SCAN, TASK and LAK it has a moment. In HSE06, TASK and LAK its carriers are neither clearly free nor clearly bound. In HSE06, TASK and LAK a band edge isn't well defined.", "r²SCAN+rVV10": -0.7}]}, {"quantity": "the strain across c over the dopants' density, in Å³", "methods_and_checks": ["r²SCAN+rVV10 in VASP 6.6.1 (our patched build): the stress of an ordered supercell, relaxed at the undoped lattice, over the host's stiffness. Against measured lattices, for 17 dopants in Si, Ge, diamond, GaAs, GaSb and two oxides, the median error in the strain over the dopants' density was 0.25 Å³, or 9%, with every sign right, which passed our check. In those oxides, Nb's in SrTiO₃ was 1% too large, and Sn's in In₂O₃ 37% too small. It has no layered host. "], "members": [{"member": "1.56% of the Se sites (5.0×10²⁰ cm⁻³)", "note": "Another site or form lies close, and the other methods might prefer it. In TASK and LAK it has a moment. In TASK and LAK its carriers are neither clearly free nor clearly bound. In r²SCAN, TASK and LAK a band edge isn't well defined.", "r²SCAN+rVV10": -1.3}, {"member": "2.08% of the Se sites (6.7×10²⁰ cm⁻³)", "note": "Another site or form lies close, and the other methods might prefer it. In r²SCAN, TASK and LAK it has a moment. In TASK and LAK its carriers are neither clearly free nor clearly bound. In HSE06, r²SCAN, TASK and LAK a band edge isn't well defined.", "r²SCAN+rVV10": -1.14}, {"member": "6.25% of the Se sites (2.0×10²¹ cm⁻³)", "note": "Another site or form lies close, and the other methods might prefer it. In HSE06, r²SCAN, TASK and LAK it has a moment. In HSE06, TASK and LAK its carriers are neither clearly free nor clearly bound. In HSE06, TASK and LAK a band edge isn't well defined.", "r²SCAN+rVV10": -0.18}]}, {"quantity": "the strain along c over the dopants' density, in Å³", "methods_and_checks": ["r²SCAN+rVV10 in VASP 6.6.1 (our patched build): the stress of an ordered supercell, relaxed at the undoped lattice, over the host's stiffness. Against measured lattices, for 17 dopants in Si, Ge, diamond, GaAs, GaSb and two oxides, the median error in the strain over the dopants' density was 0.25 Å³, or 9%, with every sign right, which passed our check. In those oxides, Nb's in SrTiO₃ was 1% too large, and Sn's in In₂O₃ 37% too small. It has no layered host. "], "members": [{"member": "1.56% of the Se sites (5.0×10²⁰ cm⁻³)", "note": "Another site or form lies close, and the other methods might prefer it. In TASK and LAK it has a moment. In TASK and LAK its carriers are neither clearly free nor clearly bound. In r²SCAN, TASK and LAK a band edge isn't well defined.", "r²SCAN+rVV10": -2.57}, {"member": "2.08% of the Se sites (6.7×10²⁰ cm⁻³)", "note": "Another site or form lies close, and the other methods might prefer it. In r²SCAN, TASK and LAK it has a moment. In TASK and LAK its carriers are neither clearly free nor clearly bound. In HSE06, r²SCAN, TASK and LAK a band edge isn't well defined.", "r²SCAN+rVV10": -2.49}, {"member": "6.25% of the Se sites (2.0×10²¹ cm⁻³)", "note": "Another site or form lies close, and the other methods might prefer it. In HSE06, r²SCAN, TASK and LAK it has a moment. In HSE06, TASK and LAK its carriers are neither clearly free nor clearly bound. In HSE06, TASK and LAK a band edge isn't well defined.", "r²SCAN+rVV10": -1.73}]}]}